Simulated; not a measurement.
{"formula": "ZnSnAs2", "space_group": "P-4m2", "property": "band gap", "method": {"name": "HSE06, without phonons or spin–orbit coupling, but for the values that name the coupling", "program": "dft"}, "notes": ["The change that spin–orbit coupling makes to the gap is from HSE06 made self-consistent with it.", "In our tests on 16 gaps under 4 eV, HSE06 with the coupling was 0.2 eV narrower than measured on average, and it can be 1 eV narrower in an ionic crystal.", "The remaining notes are on the crystal's structure and ground state.", "The ground state's two gaps alone don't show whether spin–orbit coupling has inverted the bands."], "values": {"band_gap_eV": 0.53, "gap_type": "direct", "valence_top_at": "Γ", "conduction_bottom_at": "Γ", "least_direct_gap_eV": 0.53, "band_gap_with_spin_orbit_eV": 0.41, "least_direct_gap_with_spin_orbit_eV": 0.41}, "measured": ["Measured on ZnSnAs2 (high-temperature): band gap 0.7 eV (298 K, approximate).", "Measured on ZnSnAs2 (I-42d): band gap 0.7 eV (polycrystal, thermal gap from Arrhenius slope of high-temperature conductivity).", "Measured on ZnSnAs2 (chalcopyrite, I-42d): band gap 0.73 eV (300 K).", "Measured on ZnSnAs2 (I-42d): band gap 0.65 eV.", "Measured on ZnSnAs2 (I-42d): band gap 0.7 eV."], "structure": {"cell": {"a": 4.143, "c": 5.81}, "sites": [["Zn", "1a", 0, 0, 0], ["Sn", "1c", 0.5, 0.5, 0.5], ["As", "2g", 0, 0.5, 0.2244]], "relaxed_in": "r²SCAN+rVV10", "starting_structure": "a calculated one from the Materials Project"}, "ground_state": {"method": "r²SCAN+rVV10", "program": "dft", "energy_above_hull_meV_per_atom": 0, "band_gap_eV": 0.15, "band_gap_with_spin_orbit_eV": 0.06, "magnetic_order": "none"}, "notes_on_the_results": {"on_the_method": {"known_error": "In our tests on 27 semiconductors to which it gave under 1 eV, HSE06 missed the measured gap by 0.2 eV on average."}}, "run_times": {"this_property": ["HSE06 single point with band energies, 2 runs (4 atoms, 245 k-points): 19 s (bands at 2 k-points) and 23 s (bands at 5 k-points) on 16 vCPUs (AMD EPYC).", "HSE06+SOC single point (4 atoms, 245 k-points): 60 s on 16 vCPUs (AMD EPYC).", "HSE06+SOC single point with band energies (4 atoms, 245 k-points, bands at 5 k-points): 2.6 min on 16 vCPUs (AMD EPYC).", "Together these used 69 vCPU-minutes."]}}